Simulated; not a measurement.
{"formula": "LuPt2B", "space_group": "P6_222", "property": "Seebeck coefficient against doping and temperature", "of": {"carriers": "electrons"}, "method": {"name": "Boltzmann equation at a constant relaxation time, on HSE06's bands with spin–orbit coupling, as our own script fitted them to its levels and r²SCAN's", "program": "The DFT code and BoltzTraP2 26.3.1", "known_error": "In our tests on five undoped semimetals at 300 K, it had the wrong sign in two, and missed the measured coefficients by 8 to 79 μV/K, while it gave another, Fe₂VAl, a false gap of about 1 eV. In later tests with the DFT code on ScAs and WSi₂, whose bands overlap by over 1 eV, it had the right signs, and missed their small coefficients by up to 7 μV/K. Our only test on a doped crystal whose bands overlap by over 0.1 eV in r²SCAN was Cu₃SbSe₄, which is really a semiconductor, and there it missed measured coefficients by up to 370 μV/K."}, "notes": ["BoltzTraP2 interpolated the bands from 566 k-points that symmetry leaves distinct, and misses further points near the edges by about 3 meV.", "Each mass is that of one parabolic band with as many electrons and the same conductivity or Seebeck coefficient. Those are of the electrons alone, and count the undoped crystal's own among them.", "The values without an axis are for grains of all orientations side by side.", "While one sign of carrier conducts, the coefficient depends on how the relaxation time changes with energy, and not on its length. The second set of values has scattering in proportion to the density of states, which in doped crystals missed measurements by more, nearly always falling short, and sometimes had the wrong sign. Among undoped semimetals it had the measured sign in CoSi, NbP, NbAs, TaAs and ScAs, but on r²SCAN's bands not in Fe₂VAl.", "Doping only moves the Fermi level in the static crystal's bands, which is crude at 10²¹ per cm³. Phonon drag and polarons are left out, and whether the crystal can be so doped or so heated isn't calculated."], "caution": "Some of these results are doubtful; see the notes after them.", "values": {"net_doping_per_cm3": [1e+18, 1e+19, 1e+20, 1e+21], "seebeck_coefficient_microvolt_per_K": {"300 K": [22, 22, 18, -30], "600 K": [15, 15, 9, -51], "900 K": [0, 0, -6, -61]}, "seebeck_coefficient_with_scattering_by_density_of_states_microvolt_per_K": {"300 K": [-28, -28, -27, -21], "600 K": [-39, -39, -41, -36], "900 K": [-44, -45, -47, -45]}, "seebeck_coefficient_by_axis_microvolt_per_K": {"a": {"300 K": [45, 45, 43, -37], "600 K": [45, 45, 40, -56], "900 K": [27, 26, 20, -61]}, "c": {"300 K": [-9, -9, -12, -26], "600 K": [-21, -22, -26, -47], "900 K": [-31, -31, -36, -60]}}, "conductivity_over_relaxation_time_1e18_per_ohm_m_s": {"300 K": [40, 40, 38, 53], "600 K": [43, 43, 43, 56], "900 K": [50, 50, 50, 63]}, "conductivity_over_relaxation_time_by_axis_1e18_per_ohm_m_s": {"a": {"300 K": [34, 34, 31, 33], "600 K": [36, 36, 34, 37], "900 K": [40, 40, 39, 45]}, "c": {"300 K": [51, 51, 52, 93], "600 K": [58, 58, 60, 94], "900 K": [69, 69, 70, 99]}}, "undoped_seebeck_coefficient_microvolt_per_K": {"300 K": 22, "600 K": 16, "900 K": 0}, "undoped_seebeck_coefficient_with_scattering_by_density_of_states_microvolt_per_K": {"300 K": -28, "600 K": -39, "900 K": -44}, "undoped_seebeck_coefficient_by_axis_microvolt_per_K": {"a": {"300 K": 45, "600 K": 45, "900 K": 27}, "c": {"300 K": -8, "600 K": -21, "900 K": -31}}, "undoped_conductivity_over_relaxation_time_1e18_per_ohm_m_s": {"300 K": 40, "600 K": 43, "900 K": 50}, "undoped_conductivity_over_relaxation_time_by_axis_1e18_per_ohm_m_s": {"a": {"300 K": 34, "600 K": 36, "900 K": 40}, "c": {"300 K": 51, "600 K": 58, "900 K": 69}}, "undoped_carriers_of_each_sign_per_cm3": {"300 K": 3.1e+20, "600 K": 3.9e+20, "900 K": 5e+20}, "fermi_level_above_the_conduction_band_bottom_eV": {"300 K": [0.22, 0.22, 0.24, 0.4], "600 K": [0.24, 0.24, 0.25, 0.4], "900 K": [0.25, 0.25, 0.27, 0.4]}, "conductivity_mass_in_electron_masses": {"300 K": [0.39, 0.39, 0.4, 0.54], "600 K": [0.44, 0.44, 0.45, 0.53], "900 K": [0.48, 0.48, 0.48, 0.53]}, "seebeck_mass_in_electron_masses": {"300 K": [0.63, 0.63, 0.64, 1.1], "600 K": [0.76, 0.76, 0.78, 1.1], "900 K": [0.89, 0.89, 0.9, 1.1]}, "highest_power_factor_over_relaxation_time_1e10_W_per_m_K2_s": {"300 K": 4.9, "600 K": 15, "900 K": 23}, "doping_at_that_power_factor_per_cm3": {"300 K": 1e+21, "600 K": 1e+21, "900 K": 1e+21}, "seebeck_coefficient_at_that_power_factor_microvolt_per_K": {"300 K": -30, "600 K": -51, "900 K": -61}, "overlap_of_these_bands_eV": 0.34}, "structure": {"cell": {"a": 5.248, "c": 7.929}, "sites": [["Lu", "3c", 0.5, 0, 0], ["Pt", "6i", 0.1521, 0.3042, 0], ["B", "3d", 0.5, 0, 0.5]], "relaxed_in": "r²SCAN", "starting_structure": "a calculated one from the Materials Project"}, "ground_state": {"method": "r²SCAN", "program": "dft", "energy_above_hull_meV_per_atom": 0, "magnetic_order": "none"}, "notes_on_the_results": {"notes": ["The bands are r²SCAN's, corrected by a fit to HSE06's own levels at 50 k-points. Near the edges the fit misses a point that is left out of it by about 13 meV, on average.", "The bands have an overlap of 0.34 eV, against an overlap of 0.32 eV in r²SCAN with spin–orbit coupling. A narrow gap or an overlap can change much with the method, and these results with it.", "Within 0.3 eV of their bottom, the conduction bands have minima at a point near k = (0.12, 0.11, 0) (6 valleys, in one spin–orbit branch), at a point near k = (0.02, 0.01, 0.15) (2 valleys, in one spin–orbit branch, 0.16 eV higher), at a point near k = (0, 0, 0.42) (2 valleys, in one spin–orbit branch, 0.26 eV higher) and at a point near k = (0.08, 0.08, 0) (6 valleys, in one spin–orbit branch, 0.27 eV higher). Here k is in the reciprocal axes of the conventional cell. Near the valence band's top the fit misses one of HSE06's own levels by 39 meV. Valleys with a barrier of under 15 meV between them count as one. Where the coupling parts the spins, a valley that is named for a point may lie beside it.", "If the real crystal has a gap, even HSE06 may leave it too narrow or closed, since the structure was relaxed without one, which can move the bonds that set it.", "The undoped crystal's own electrons and holes change the coefficient by 10 μV/K or more up to 10²⁰ per cm³ at 300 K, up to 10²¹ at 600 K and up to 10²¹ at 900 K, and the second set's often at heavier doping and lower temperature too. Those values, of which some even have their sign reversed, hang on the overlap, and on giving electrons and holes the same relaxation time.", "The undoped values hang on the overlap, and the coefficient above all on the assumption that electrons and holes have the same relaxation time. At 300 and 600 K the two sets disagree even in its sign, so the bands alone don't settle it.", "The highest power factor is sought among the dopings of 10¹⁷ to 10²¹ per cm³ that give the coefficient the carriers' own sign, and leave the Fermi level within 0.5 eV of the overlap. At 300, 600 and 900 K it is still rising at one of those limits. At 300, 600 and 900 K its coefficient is under 100 μV/K in size, so the carriers' own conduction of heat would leave a poor thermoelectric."]}, "run_times": {"this_property": ["r²SCAN+SOC single point with band energies, 14 runs (12 atoms, 384 k-points): from 17 s (bands at 4 k-points) to 94 s (bands at 65 k-points) on 16 vCPUs, summing to 11 min.", "Gaussian-process model of a hybrid's correction to the bands, 4 runs: 3 to 4 s each on 4 vCPUs (Intel Xeon), summing to 13 s.", "HSE06+SOC single point with band energies, 7 runs (12 atoms, 48 k-points, bands at 6 k-points, light settings): 3.0 to 6.2 min each on 32 vCPUs, summing to 30 min.", "BoltzTraP2, band interpolation and Boltzmann transport (12 atoms, 18 bands, 566 irreducible k-points): 26 s on 4 vCPUs (Intel Xeon).", "BoltzTraP2, band interpolation and search for valleys (12 atoms, 18 bands, 566 irreducible k-points): 21 s on 4 vCPUs (Intel Xeon).", "Together these used 19 vCPU-hours."]}}